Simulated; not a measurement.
{"formula": "C20H28MgNa2O26", "space_group": "C2/m", "property": "spin–orbit splittings at the band edges", "method": {"name": "r²SCAN with spin–orbit coupling", "program": "dft", "known_error": "In our tests on 11 semiconductors with no atom heavier than tellurium, r²SCAN's split-off energies were typically 5% under the measured ones (in Carrier and Wei, arXiv:cond-mat/0403409), while its gaps are usually too narrow, and its spin splittings have had only one test against measurement (Sakano et al., arXiv:1205.3005)."}, "notes": ["The bands, and so the gap, were made self-consistent with spin–orbit coupling, with no atom moved.", "The crystal has an inversion, which with time reversal keeps every level twofold, so no band's spins are split.", "Coordinates of k are in the reciprocal axes of the conventional cell.", "The remaining notes are on the crystal's structure and ground state.", "The gap in r²SCAN+rVV10 is typically 20 to 30% too narrow, by our tests."], "structure": {"cell": {"a": 7.003, "b": 20.217, "c": 10.226, "beta": 101.97}, "sites": [["Na", "4i", 0.3164, 0, 0.3266], ["Mg", "2a", 0, 0, 0], ["H", "4h", 0, 0.1259, 0.5], ["H", "4h", 0, 0.3666, 0.5], ["H", "8j", 0.0838, 0.3726, 0.0631], ["H", "8j", 0.0876, 0.1297, 0.0602], ["H", "8j", 0.1037, 0.039, 0.776], ["H", "8j", 0.1299, 0.4612, 0.9394], ["H", "8j", 0.2245, 0.4617, 0.3993], ["H", "8j", 0.2175, 0.2485, 0.1581], ["C", "4h", 0, 0.1793, 0.5], ["C", "4h", 0, 0.3131, 0.5], ["C", "8j", 0.1009, 0.2112, 0.6141], ["C", "8j", 0.1006, 0.2811, 0.6142], ["C", "8j", 0.2002, 0.1645, 0.7233], ["C", "8j", 0.1987, 0.3287, 0.7217], ["O", "4g", 0, 0.1003, 0], ["O", "4g", 0, 0.4023, 0], ["O", "4i", 0.0382, 0, 0.803], ["O", "4i", 0.2989, 0, 0.0848], ["O", "4i", 0.3278, 0, 0.5625], ["O", "8j", 0.1964, 0.1043, 0.6987], ["O", "8j", 0.1973, 0.3881, 0.6984], ["O", "8j", 0.2158, 0.1942, 0.1618], ["O", "8j", 0.2159, 0.6879, 0.1635]], "relaxed_in": "r²SCAN+rVV10", "starting_structure": "a measured one from the Crystallography Open Database"}, "values": {"r²SCAN_gap_without_the_coupling_eV": 2.88, "r²SCAN_gap_with_the_coupling_eV": 2.88, "valence_top_at": "Γ", "conduction_bottom_at": "zone-boundary point k = (0, 0, 0.5)", "valence_spin_splitting_meV": 0, "valence_spin_splitting_coefficient_α_eV_Å": 0, "conduction_spin_splitting_meV": 0, "conduction_spin_splitting_coefficient_α_eV_Å": 0}, "ground_state": {"method": "r²SCAN+rVV10", "program": "dft", "energy_above_hull_meV_per_atom": 88, "magnetic_order": "none"}, "notes_on_the_results": {"notes": ["Without the coupling, neither edge is a threefold level that lies clear of the other bands, so no split-off energy is given.", "The remaining notes are on the crystal's structure and ground state.", "Its volume ends 6% smaller than in the measured structure from which it began. The calculation leaves out thermal and zero-point expansion."]}, "run_times": {"this_property": ["r²SCAN single point, 2 runs (77 atoms): 12 s (16 k-points) and 20 s (60 k-points) on 16 vCPUs (AMD EPYC).", "r²SCAN single point with band energies, 2 runs (77 atoms, 16 k-points): 18 s (bands at 21 k-points) and 37 s (bands at 63 k-points) on 16 vCPUs (AMD EPYC).", "r²SCAN+SOC single point with band energies (77 atoms, 16 k-points, with a search for the band edges over many further k-points): 45 s on 16 vCPUs (AMD EPYC).", "Together these used 35 vCPU-minutes."]}}